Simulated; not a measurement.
{"formula": "Zr3NbC4", "space_group": "R-3m", "property": "phonon spectrum", "method": {"name": "harmonic phonons by finite displacements in r²SCAN", "program": "The DFT code for the forces and phonopy 4.13 for the interpolation, with our own scripts for the force constants and sums", "known_error": "In our tests on crystals that r²SCAN makes metals without moments, the entropy at 298 K was typically 2% from the measured one and at worst 13% too low (13 crystals), the highest optical frequency at Γ, without any longitudinal shift, typically 4% and at worst 14% (14), and the zone's boundary wasn't tested."}, "notes": ["The force constants are from frozen waves at 8 distinct wavevectors, on a superlattice that is at least 13 Å across.", "The electrons are smeared by 0.15 eV, which weakens any anomaly that comes from the Fermi surface.", "The sums over the modes are given whether or not the crystal survives to each temperature, and leave out anharmonicity, thermal expansion and the electrons' part.", "The k-points can move a metal's low modes far: in our tests a denser mesh raised one by half in one metal, and made a large imaginary one real in another.", "An instability that the Fermi surface causes between the calculated wavevectors could be missed, as could a weak one to a uniform strain.", "The Debye temperature is that of a Debye spectrum with the same mean frequency, and can lie far from the usual one, which rests on the sound waves.", "The dispersion's lines are in the reciprocal axes of the conventional cell, and run from Γ up to the wave that doubles the primitive cell. A point with * is interpolated, which is least sure for the lowest branches, and can make a real mode imaginary.", "Wavevectors q are in the reciprocal axes of the conventional cell."], "values": {"has_imaginary_modes": false, "highest_frequency_cm-1": 685, "optical_frequencies_at_gamma_cm-1": [113, 113, 132, 132, 173, 173, 204, 217, 327, 453, 453, 472, 472, 481, 494, 494, 541, 541, 560, 581, 685], "frequencies_at_zone_boundary_cm-1": {"q = (0, 0, 3/2)": [76, 76, 77, 77, 117, 123, 150, 150, 169, 169, 291, 305, 454, 454, 468, 468, 484, 515, 515, 517, 533, 533, 659, 661], "q = (1/2, 0, 1/2)": [143, 162, 192, 192, 209, 211, 212, 215, 240, 268, 308, 322, 487, 488, 501, 503, 528, 529, 542, 544, 549, 568, 651, 662], "q = (0, 1/2, 1)": [143, 157, 195, 202, 204, 209, 216, 217, 245, 274, 284, 332, 490, 493, 499, 507, 532, 538, 541, 544, 546, 594, 600, 679]}, "dispersion_cm-1": {"(ζ, 0, 0)": {"ζ = 0": [0, 0, 0, 113, 113, 132, 132, 173, 173, 204, 217, 327, 453, 453, 472, 472, 481, 494, 494, 541, 541, 560, 581, 685], "ζ = 3/8*": [133, 147, 178, 188, 199, 200, 206, 228, 244, 258, 271, 309, 475, 478, 494, 514, 518, 525, 536, 538, 567, 579, 610, 657], "ζ = 3/4": [111, 122, 154, 156, 166, 179, 196, 205, 216, 222, 270, 282, 467, 479, 480, 483, 507, 508, 536, 538, 548, 600, 604, 638], "ζ = 9/8*": [78, 81, 106, 107, 127, 157, 160, 175, 178, 190, 267, 306, 458, 464, 473, 477, 483, 500, 520, 524, 544, 547, 628, 662], "ζ = 3/2": [143, 157, 195, 202, 204, 209, 216, 217, 245, 274, 284, 332, 490, 493, 499, 507, 532, 538, 541, 544, 546, 594, 600, 679]}, "(ζ, ζ, 0)": {"ζ = 0": [0, 0, 0, 113, 113, 132, 132, 173, 173, 204, 217, 327, 453, 453, 472, 472, 481, 494, 494, 541, 541, 560, 581, 685], "ζ = 1/6*": [104, 141, 162, 163, 184, 186, 205, 207, 231, 256, 256, 274, 470, 471, 488, 491, 515, 517, 532, 535, 547, 609, 612, 621], "ζ = 1/4": [131, 182, 185, 195, 207, 214, 234, 234, 241, 261, 281, 291, 489, 503, 505, 524, 530, 533, 549, 553, 592, 597, 597, 637], "ζ = 1/3*": [169, 170, 181, 202, 220, 222, 239, 243, 255, 259, 287, 288, 506, 527, 528, 531, 532, 540, 543, 549, 599, 605, 605, 626], "ζ = 1/2": [143, 157, 195, 202, 204, 209, 216, 217, 245, 274, 284, 332, 490, 493, 499, 507, 532, 538, 541, 544, 546, 594, 600, 679]}, "(0, 0, ζ)": {"ζ = 0": [0, 0, 0, 113, 113, 132, 132, 173, 173, 204, 217, 327, 453, 453, 472, 472, 481, 494, 494, 541, 541, 560, 581, 685], "ζ = 3/8*": [21, 21, 33, 110, 110, 136, 136, 173, 173, 187, 235, 326, 453, 453, 471, 471, 481, 497, 497, 540, 540, 546, 597, 684], "ζ = 3/4*": [41, 41, 65, 102, 102, 142, 142, 165, 172, 172, 258, 321, 453, 453, 469, 469, 483, 504, 504, 531, 538, 538, 621, 680], "ζ = 9/8*": [60, 60, 90, 90, 94, 143, 148, 148, 170, 170, 279, 312, 454, 454, 468, 468, 484, 511, 511, 520, 535, 535, 642, 673], "ζ = 3/2": [76, 76, 77, 77, 117, 123, 150, 150, 169, 169, 291, 305, 454, 454, 468, 468, 484, 515, 515, 517, 533, 533, 659, 661]}}, "density_of_states": {"bin_width_cm-1": 40, "percent_of_modes": [0, 1, 3, 7, 13, 13, 8, 5, 0, 0, 0, 6, 14, 16, 5, 6, 2, 0]}, "mean_frequency_cm-1": 373, "mean_frequency_by_element_cm-1": {"Zr": 218, "Nb": 182, "C": 536}, "debye_temperature_of_the_mean_frequency_K": 715, "widest_gap_cm-1": 119, "branch_groups": [{"branches": 12, "range_cm-1": [0, 332], "kinetic_energy_percent": {"Zr": 74, "Nb": 25}}, {"branches": 12, "range_cm-1": [451, 685], "kinetic_energy_percent": {"C": 99}}], "zero_point_energy_meV_per_atom": 69.3, "vibrational_free_energy_meV_per_atom": {"50 K": 69, "100 K": 68, "200 K": 61, "298 K": 47, "600 K": -32, "1000 K": -193}, "vibrational_entropy_J_per_K_mol_atoms": {"50 K": 0.6, "100 K": 3.4, "200 K": 10.6, "298 K": 17.3, "600 K": 32.1, "1000 K": 44.3}, "isochoric_heat_capacity_J_per_K_mol_atoms": {"50 K": 1.8, "100 K": 6.8, "200 K": 14.4, "298 K": 18.7, "600 K": 23.1, "1000 K": 24.2}, "isochoric_specific_heat_at_298_K_J_per_g_K": 0.362, "mean_on_site_force_constant_N_per_m": {"Zr": 277, "Nb": 202, "C": 207}, "rms_displacement_along_one_axis_at_298_K_Å": {"Zr": 0.049, "Nb": 0.059, "C": 0.06}, "rms_displacement_along_one_axis_at_0_K_Å": {"Zr": 0.03, "Nb": 0.033, "C": 0.052}, "rms_displacement_by_axis_at_298_K_Å": {"Zr": {"c": 0.05, "perpendicular to c": 0.049}, "Nb": {"c": 0.051, "perpendicular to c": 0.062}, "C": {"c": 0.06, "perpendicular to c": 0.06}}}, "structure": {"cell": {"a": 3.286, "c": 32.248}, "sites": [["Zr", "3a", 0, 0, 0], ["Zr", "6c", 0, 0, 0.2487], ["Nb", "3b", 0, 0, 0.5], ["C", "6c", 0, 0, 0.1277], ["C", "6c", 0, 0, 0.3759]], "relaxed_in": "r²SCAN", "starting_structure": "a calculated one from the Materials Project"}, "ground_state": {"method": "r²SCAN", "program": "dft", "energy_above_hull_meV_per_atom": 7, "magnetic_order": "none"}, "notes_on_the_results": {"notes": ["The zone's boundary is listed only where a wave doubles the cell. The softest mode there has 55% of its kinetic energy on Nb and 37% on Zr, and moves the atoms mostly perpendicular to c. Nb moves furthest."]}, "run_times": {"this_property": ["r²SCAN single point, 12 runs: from 33 s to 90 s (both of those: 8 atoms, 1,024 k-points) on 4 vCPUs, summing to 13 min.", "r²SCAN single point, 49 runs: from 16 s (8 atoms, 1,024 k-points) to 3.7 min (32 atoms, 256 k-points) on 16 vCPUs, summing to 80 min.", "r²SCAN single point (16 atoms, 512 k-points): 4 s on one H100 GPU.", "phonopy, phonon spectrum and thermal properties from given force constants (8 atoms): 2 s on 4 vCPUs (AMD EPYC).", "phonopy, phonon density of states from given force constants (8 atoms): 2 s on 4 vCPUs (AMD EPYC).", "phonopy, phonon dispersion from given force constants (8 atoms): 2 s on 4 vCPUs (AMD EPYC).", "Together these used 22 vCPU-hours and 4 s of an H100."]}}